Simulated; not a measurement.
{"formula": "Sc4SBr6", "space_group": "Pbam", "property": "relaxed structure and formation energy", "method": {"name": "r²SCAN+rVV10", "program": "dft", "known_error": "On compounds with a large volume per atom in our tests, it missed measured formation enthalpies by 0.06 eV per atom and volumes by 1.7% on average. Its competing phases and elements may have used any of our builds. Put on one zero, their energies agreed within 0.13 meV per atom in nine of ten, but about one magnetic run in fifty ended in another state."}, "notes": ["A learned potential took the relaxation's first steps, and DFT finished it. No distortion of lower symmetry was looked for, except any that an order of spins or orbitals brings, so the crystal may be unstable against one.", "The hull is built from a list of measured and predicted phases of these elements, in the same method. Most of those were relaxed by a learned potential and then loosely by DFT, which in a few left the potential's cell as it was.", "In our tests the cohesive energies of 22 transition metals missed by 0.4 eV per atom on average, and a compound carries its elements' errors in proportion.", "The states at the Fermi level are averaged over about 0.1 eV.", "A label such as Sc1 counts that element's sites, in the structure's order.", "Our list of phases has no other structure of this formula, so none was compared."], "values": {"formation_energy_eV_per_atom": -1.885, "energy_above_hull_meV_per_atom": 10, "cohesive_energy_eV_per_atom": 4.51, "band_gap_eV": 0.0, "states_at_fermi_level_per_eV_per_atom": 0.32, "unenhanced_sommerfeld_coefficient_mJ_per_K2_per_mol_of_atoms": 0.76, "density_g_per_cm3": 3.85, "volume_Å3_per_atom": 27.09, "magnetic_order": "none", "dimensions_of_bonding": 3, "is_polar": false, "nearest_neighbours_Å": {"Sc–S": 2.45, "Sc–Br": 2.71}, "neighbours": {"Sc1": "1 S at 2.45 Å, 5 Br (2 at 2.71, 2 at 2.72 and 1 at 2.83 Å) and 4 Sc at 3.51 Å [ScSBr₅ octahedron, angles 83 to 96°]", "Sc2": "2 S at 2.51 Å, 4 Br (1 at 2.74, 1 at 2.75 and 2 at 2.77 Å) and 5 Sc (1 at 3.31 and 4 at 3.51 Å) [ScS₂Br₄ octahedron, angles 85 to 98°]", "S": "6 Sc (2 at 2.45 and 4 at 2.51 Å)", "Br1": "3 Sc (2 at 2.77 and 1 at 2.83 Å)", "Br2": "3 Sc (2 at 2.72 and 1 at 2.74 Å)", "Br3": "3 Sc (2 at 2.71 and 1 at 2.75 Å)"}, "lowest_mixture_of_other_formulas": [{"formula": "Sc7SBr12", "space_group": "R-3", "share_of_atoms": 0.727, "formation_energy_eV_per_atom": -1.856, "structure_is_from": "Alexandria"}, {"formula": "Sc2SBr2", "space_group": "R-3m", "share_of_atoms": 0.273, "formation_energy_eV_per_atom": -1.998, "structure_is_from": "Alexandria"}], "energy_above_that_mixture_meV_per_atom": 10}, "structure": {"cell": {"a": 12.249, "b": 12.855, "c": 3.785}, "sites": [["Sc", "4g", 0.1246, 0.1488, 0], ["Sc", "4h", 0.1056, 0.9199, 0.5], ["S", "2a", 0, 0, 0], ["Br", "4g", 0.2378, 0.8252, 0], ["Br", "4h", 0.0153, 0.2594, 0.5], ["Br", "4h", 0.238, 0.5731, 0.5]], "relaxed_in": "r²SCAN+rVV10", "before_relaxation": {"source": "a guess, made by putting other elements into another crystal's structure, and relaxing or resizing it with learned potentials", "space_group": "Pbam", "cell": {"a": 12.484, "b": 12.939, "c": 3.763}, "sites": [["Sc", "4g", 0.1283, 0.1445, 0], ["Sc", "4h", 0.1024, 0.9147, 0.5], ["S", "2a", 0, 0, 0], ["Br", "4g", 0.2265, 0.8147, 0], ["Br", "4h", 0.025, 0.258, 0.5], ["Br", "4h", 0.24, 0.5628, 0.5]]}}, "notes_on_the_results": {"notes": ["Through its 1 S and 5 Br, Sc1 shares edges with 6 Sc, and corners with 3 Sc (Sc–S/Br–Sc 135 to 180°). Through its 2 S and 4 Br, Sc2 shares edges with 7 Sc, and corners with 4 Sc (Sc–S/Br–Sc 135 to 180°).", "The formation energy is relative to hcp Sc (ferromagnetic in r²SCAN+rVV10, unlike the real metal; the moments lower that metal by about 40 meV per Sc atom), orthorhombic S₈ and solid Br₂.", "No lower state came from starting with parallel or opposed spins."]}, "run_times": {"relaxation_and_ground_state": ["The learned potential PET-MAD, first guess at the structure, which DFT may not use (22 atoms): 12 s on 4 vCPUs (Intel Xeon).", "r²SCAN+rVV10 single point, 11 runs: from 10 s to 28 s (both of those: 22 atoms, 32 k-points, spin-polarised, light settings) on 16 vCPUs (Intel Xeon), summing to 3.4 min.", "r²SCAN+rVV10 single point (22 atoms, 32 k-points, light settings): 11 s on 4 vCPUs (AMD EPYC).", "r²SCAN+rVV10 relaxation (22 atoms, 90 k-points, 6 steps): 37 s on 16 vCPUs (Intel Xeon).", "r²SCAN+rVV10 single point with band energies (22 atoms, 108 k-points, bands at 94 k-points): 49 s on 16 vCPUs (Intel Xeon).", "Together these used 79 vCPU-minutes."]}}